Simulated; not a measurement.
{"formula": "Sc3Ag2In3", "space_group": "P-62m", "property": "relaxed structure and formation energy", "method": {"name": "r²SCAN", "program": "dft", "known_error": "On alloys and other crystals with few anions or none in our tests, it missed measured formation enthalpies by 0.05 eV per atom and volumes by 1.5% on average. Its competing phases and elements may have used any of our builds. Put on one zero, their energies agreed within 0.13 meV per atom in nine of ten, but about one magnetic run in fifty ended in another state."}, "notes": ["A learned potential took the relaxation's first steps, and DFT finished it. No distortion of lower symmetry was looked for, except any that an order of spins or orbitals brings, so the crystal may be unstable against one.", "The hull is built from a list of measured and predicted phases of these elements, in the same method. Most of those were relaxed by a learned potential and then loosely by DFT, which in a few left the potential's cell as it was.", "In our tests the cohesive energies of 22 transition metals missed by 0.4 eV per atom on average, and a compound carries its elements' errors in proportion.", "The states at the Fermi level are averaged over about 0.1 eV.", "The formation energy is relative to hcp Sc (ferromagnetic in r²SCAN, unlike the real metal; the moments lower that metal by about 40 meV per Sc atom), fcc Ag and tetragonal In.", "Our list of phases has no other structure of this formula, so none was compared."], "values": {"formation_energy_eV_per_atom": -0.409, "energy_above_hull_meV_per_atom": 37, "cohesive_energy_eV_per_atom": 3.54, "band_gap_eV": 0.0, "states_at_fermi_level_per_eV_per_atom": 0.56, "unenhanced_sommerfeld_coefficient_mJ_per_K2_per_mol_of_atoms": 1.32, "density_g_per_cm3": 6.75, "volume_Å3_per_atom": 21.38, "magnetic_order": "none", "dimensions_of_bonding": 3, "is_polar": false, "nearest_neighbours_Å": {"Sc–Ag": 2.88, "Ag–In": 2.93}, "neighbours": {"Sc": "4 Ag at 2.88 Å, 6 In (4 at 3.18 and 2 at 3.20 Å) and 2 Sc at 3.49 Å", "Ag": "6 Sc at 2.88 Å and 3 In at 2.93 Å", "In": "2 Ag at 2.93 Å, 4 In (2 at 3.11 and 2 at 3.49 Å) and 6 Sc (4 at 3.18 and 2 at 3.20 Å)"}, "shortest_distances_of_other_pairs_Å": {"Ag–Ag": 3.49}, "lowest_mixture_of_other_formulas": [{"formula": "ScIn", "space_group": "P4/mmm", "share_of_atoms": 0.5, "formation_energy_eV_per_atom": -0.556, "structure_is_from": "the Materials Project"}, {"formula": "ScAg2In", "space_group": "Fm-3m", "share_of_atoms": 0.5, "formation_energy_eV_per_atom": -0.337, "structure_is_from": "the Materials Project"}], "energy_above_that_mixture_meV_per_atom": 37}, "structure": {"cell": {"a": 7.523, "c": 3.49}, "sites": [["Sc", "3f", 0.4052, 0, 0], ["Ag", "2d", "1/3", "2/3", 0.5], ["In", "3g", 0.7613, 0, 0.5]], "relaxed_in": "r²SCAN", "before_relaxation": {"source": "a calculated one from the Alexandria database", "space_group": "P-62m", "cell": {"a": 7.642, "c": 3.433}, "sites": [["Sc", "3f", 0.4028, 0, 0], ["Ag", "2d", "1/3", "2/3", 0.5], ["In", "3g", 0.7626, 0, 0.5]]}}, "notes_on_the_results": {"notes": ["No lower state came from starting with parallel or opposed spins."]}, "run_times": {"relaxation_and_ground_state": ["The learned potential PET-MAD, first guess at the structure, which DFT may not use (8 atoms): 11 s on 4 vCPUs (AMD EPYC).", "r²SCAN single point, 9 runs: from 7 s (8 atoms, 63 k-points, spin-polarised) to 30 s (8 atoms, 250 k-points, spin-polarised, light settings) on 4 vCPUs (AMD EPYC), summing to 2.5 min.", "r²SCAN single point, 3 runs (16 atoms, spin-polarised, light settings): from 18 s (5×5×5 k-mesh) to 29 s (180 k-points) on 16 vCPUs (AMD EPYC), summing to 72 s.", "r²SCAN relaxation (8 atoms, 275 k-points, 5 steps): 17 s on 4 vCPUs (AMD EPYC).", "r²SCAN relaxation (8 atoms, 686 k-points, 5 steps): 15 s on 16 vCPUs (AMD EPYC).", "r²SCAN single point with band energies (8 atoms, 297 k-points, bands at 140 k-points): 19 s on 4 vCPUs (AMD EPYC).", "Together these used 36 vCPU-minutes."]}}